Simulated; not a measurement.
{"material": "rutile TiO₂ with 1 Sc for Ti and 1 Cl for O in 16 formula units, in the lowest arrangement found, stress-free", "wanted": "its energy against competing phases", "series": ["rutile TiO₂ with 1 M for Ti and 1 Cl for O in 16 formula units, in the lowest arrangement found, stress-free: M changes", "rutile TiO₂ with 1 Sc for Ti in 16 formula units, made neutral, in the lowest arrangement found, stress-free: what makes it neutral changes", "rutile TiO₂ with n times 1 Sc for Ti and 1 Cl for O, in the lowest arrangement found, stress-free: the share changes"], "method": "Plane-wave PAW DFT in VASP 6.6.1 (a patched build, r10), at 0 K and without spin, in a neutral periodic cell, Ti₁₅ScO₃₁Cl. It has a cutoff of 600 eV, mostly the GW potentials, a correction for Pulay stress, and 8 k-points, moved a quarter of a step off Γ. The learned potential PET-MAD relaxed all 8 distinct arrangements of the added and missing atoms. It then searched for distortions from 178 shaken starts, and PBEsol relaxed its lowest 6 minima and went on from the lowest. The arrangements had two searches, of which the second and longer favoured symmetric ones, and replaced the first only if PBEsol put it 3 meV per formula unit lower. Each functional relaxed the atoms and the lattice itself, and went on downhill wherever a vibration at Γ was unstable, alone or with a strain, whose stiffness was taken from the learned potential. So only distortions with this cell's period were tried. Each other phase has its own search and relaxations, in a cell and on a k-mesh of its own. The α-PbO₂-type cell had no test of its vibrations in DFT. HSE06's energies are for the r²SCAN+rVV10 structures, as PBEsol's on a fine k-mesh plus the hybrid's change from it on a coarse one.", "definitions": "A formula unit is that of the undoped host, TiO₂, with its share of any added or missing atoms. Energies have no zero-point or thermal part, and no surfaces. A cell's framework is the bonds of the cations on Ti's sites, up to 1.3 times each one's mean length. The cell counts as its phase while it keeps most of the ideal framework's bonds, gains few others, and keeps roughly its shape, so it may be tilted, distorted, or rebuilt around a dopant. Coordinations are Hoppe's effective ones.", "known_errors": ["Against measurements, where the first method is judged by marks that were set beforehand.", "The enthalpy from undoped rutile to anatase, brookite and α-PbO₂-type TiO₂, in r²SCAN+rVV10, PBEsol, the LDA and HSE06: 3 changes are off by 169%, 287%, 240% and 305% of their mean size (mark 50%); the sign is right in 0, 0, 0 and 0 of 3 (mark 100%). That misses.", "Every method here puts undoped anatase, brookite and α-PbO₂-type TiO₂ below rutile, though all three are measured to lie above it.", "In four cases, finer k-meshes moved these energies by up to 1.5 meV per formula unit (6% of that difference), and HSE06's by up to 4 meV (1% of that one).", "A doped cell is one arrangement, and not an average over them. So the arrangement, and the cell's shape, can decide the sign of a change, and of a trend with the share.", "The learned potential slightly favours polar forms. Of the first 135 cells that were searched again from another seed, two ended lower, by 1 and 4 meV per formula unit. "], "the anatase phase's energy over the rutile one's, in meV per formula unit": {"r²SCAN+rVV10": 29.4, "PBEsol": -26.9, "LDA": -4.7, "HSE06": -48.0, "methods_agree_on_the_sign": "no"}, "the α-PbO₂-type phase's energy over the rutile one's, in meV per formula unit": {"r²SCAN+rVV10": -4.2, "PBEsol": 0.0, "LDA": -10.1, "HSE06": 18.9, "methods_agree_on_the_sign": "no"}, "changes": {"from": "rutile TiO₂, stress-free", "the anatase phase's energy over the rutile one's, in meV per formula unit": {"r²SCAN+rVV10": 33.7, "PBEsol": 35.9, "LDA": 29.9, "HSE06": 43.3, "methods_agree_on_the_sign": "yes"}, "the α-PbO₂-type phase's energy over the rutile one's, in meV per formula unit": {"r²SCAN+rVV10": 22.4, "PBEsol": 22.4, "LDA": 18.4, "HSE06": 25.1, "methods_agree_on_the_sign": "yes"}}, "each_phase_in_r²SCAN+rVV10": {"rutile": {"space_group": "Cm", "a_b_c_A": [4.648, 4.648, 2.983], "volume_per_formula_unit_A3": 32.2, "mean_bond_A_and_coordination": {"Ti": [1.942, 5.5], "Sc": [2.085, 5.9]}, "framework's_bonds": {"ideal": 96, "lost": 0, "new": 0}, "largest_shift_from_an_ideal_site_A": 0.42, "HSE06_gap_eV": 3.5}, "anatase": {"space_group": "Pm", "a_b_c_A": [3.835, 3.785, 9.608], "volume_per_formula_unit_A3": 34.86, "mean_bond_A_and_coordination": {"Ti": [1.944, 5.7], "Sc": [2.069, 5.9]}, "framework's_bonds": {"ideal": 96, "lost": 1, "new": 0}, "largest_shift_from_an_ideal_site_A": 0.89, "HSE06_gap_eV": 3.75}, "α-PbO₂-type": {"space_group": "P1", "a_b_c_A": [4.598, 5.553, 4.932], "volume_per_formula_unit_A3": 31.47, "mean_bond_A_and_coordination": {"Ti": [1.934, 5.2], "Sc": [2.106, 5.9]}, "framework's_bonds": {"ideal": 96, "lost": 0, "new": 0}, "largest_shift_from_an_ideal_site_A": 0.4, "HSE06_gap_eV": 4.14}}, "run_times": ["a search with the learned potential PET-MAD, 3 runs (48 atoms): 179 to 342 s each on 16 vCPUs (AMD EPYC).", "a search with the learned potential PET-MAD, 3 runs (48 atoms): 270 to 613 s each on 32 vCPUs (AMD EPYC).", "PBEsol relaxation in VASP, 18 runs (48 atoms): 200 to 1,314 s each on 32 vCPUs (AMD EPYC, Intel Xeon).", "PBEsol forces on displaced atoms in VASP, 21 runs (48 atoms): 1,031 to 2,940 s each on 32 vCPUs (AMD EPYC, Intel Xeon).", "r²SCAN+rVV10 relaxation in VASP, 4 runs (48 atoms): 679 to 1,949 s each on 32 vCPUs (AMD EPYC, Intel Xeon).", "PBEsol permittivity and Born charges by perturbation theory in VASP, 3 runs (48 atoms): 2,409 to 5,511 s each on 32 vCPUs (AMD EPYC, Intel Xeon).", "r²SCAN+rVV10 forces on displaced atoms in VASP, 12 runs (48 atoms): 942 to 2,349 s each on 32 vCPUs (AMD EPYC, Intel Xeon).", "r²SCAN+rVV10 relaxation under constant forces in VASP, 4 runs (48 atoms): 1,513 to 3,056 s each on 32 vCPUs (AMD EPYC).", "r²SCAN+rVV10 levels on a fine mesh in VASP (48 atoms): 1,638 s on 32 vCPUs (AMD EPYC).", "PBEsol relaxation under constant forces in VASP, 2 runs (48 atoms): 885 to 1,020 s each on 32 vCPUs (AMD EPYC).", "PBEsol levels on a fine mesh in VASP, 4 runs (48 atoms): 523 to 1,142 s each on 32 vCPUs (AMD EPYC, Intel Xeon).", "LDA relaxation in VASP, 3 runs (48 atoms): 343 to 1,012 s each on 32 vCPUs (AMD EPYC, Intel Xeon).", "LDA forces on displaced atoms in VASP, 6 runs (48 atoms): 221 to 1,873 s each on 32 vCPUs (AMD EPYC, Intel Xeon).", "LDA permittivity and Born charges by perturbation theory in VASP (48 atoms): 3,970 s on 32 vCPUs (Intel Xeon).", "LDA relaxation under constant forces in VASP, 2 runs (48 atoms): 1,032 to 1,206 s each on 32 vCPUs (AMD EPYC).", "LDA levels on a fine mesh in VASP (48 atoms): 875 s on 32 vCPUs (AMD EPYC).", "HSE06 single point in VASP, 3 runs (48 atoms): 1,277 to 1,832 s each on 32 vCPUs (AMD EPYC, Intel Xeon).", "dielectric-dependent hybrid single point in VASP (48 atoms): 1,601 s on 32 vCPUs (AMD EPYC)."]}